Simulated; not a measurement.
{"formula": "Zr4RuIr3", "space_group": "I4/mmm", "property": "optical response and colour of a metal", "method": {"name": "r²SCAN", "program": "dft", "known_error": "In our tests on 21 metals, its reflectance near 633 nm missed the measured one by 4 percentage points in the median, but by 19 to 28 in copper, TiN and AuAl₂, and in an earlier test by 38 in VN."}, "notes": ["The spectrum is that of independent particles, without local fields or spin–orbit coupling. The free electrons' damping isn't calculated, but taken as 0.1 eV. The transitions between bands are smeared by 0.1 eV, and their lifetimes, which would smooth peaks and dips, are left out.", "A reflectance is a flat surface's at normal incidence, and the colour is that of its mirror reflection in daylight. They and ε are means over polarisations. The film is free-standing and has that mean ε, and the sunlight is AM1.5G. The sphere is far smaller than the wavelength, and a value for a range is a mean over photon energy. The dip is the lowest clear local minimum from 390 to 750 nm, and its place is only rough.", "The lowest plasmon is taken as the first energy at which ε₁ rises through zero with an ε₂ under 2, or under 5 if that zero is sharp. The strongest peak of energy loss can lie far higher. Over 8 eV ε₁ often grazes zero, so the plasmon can be many eV wide, and another zero could have counted. Its energy hasn't been tested against measurement."], "values": {"unscreened_plasma_energy_of_free_electrons_eV": 4.36, "polarisation_of_plasmon_and_onset": "none, as they are those of the mean ε", "lowest_plasmon_eV": 13.37, "interband_onset_eV": null, "reflectance_percent": {"450 nm": 44, "550 nm": 48, "633 nm": 55, "650 nm": 56}, "permittivity_at_633_nm": {"ε1": -2.0, "ε2": 19}, "dip_in_reflectance": {"wavelength_nm": 440, "reflectance_percent": 44}, "interband_ε2": {"0.5 eV": 136, "0.75 eV": 54, "1 eV": 32, "1.25 eV": 24, "1.5 eV": 21, "2 eV": 18, "3 eV": 15, "5 eV": 12}, "plasmonic_quality_−ε1/ε2_at_633_nm": 0.11, "colour_CIELAB": {"L*": 75, "a*": 4, "b*": 4, "C*": 6}, "sunlight_absorbed_by_an_opaque_piece_percent": 40, "daylight_through_a_10_nm_film_percent": 27, "width_of_hyperbolic_range_eV": 0.0, "absorption_of_a_small_sphere_in_water_um2_per_um3": {"400 to 700 nm": 14, "700 to 1350 nm": 5.5}, "mean_interband_ε2_from_800_to_2500_nm": 44}, "structure": {"cell": {"a": 4.551, "c": 13.764}, "sites": [["Zr", "8g", 0, 0.5, 0.1244], ["Ru", "2a", 0, 0, 0], ["Ir", "2b", 0, 0, 0.5], ["Ir", "4e", 0, 0, 0.2353]], "relaxed_in": "r²SCAN", "starting_structure": "a calculated one from the Alexandria database"}, "ground_state": {"method": "r²SCAN", "program": "dft", "energy_above_hull_meV_per_atom": 82, "magnetic_order": "none"}, "notes_on_the_results": {"notes": ["The free electrons' plasma energy is 4.36 eV (4.3 across c and 4.4 along c). The mean ε₁ first rises through zero at 2.13 eV, but with an ε₂ of 17 that is too damped to count as a plasmon. The lowest zero that is sharp, or has little loss, is the plasmon at 13.37 eV.", "Up to 8 eV, the mean ε₂ of the transitions between bands has a local peak of 21 at 4.0 eV. It is already over 1 at 0.3 eV, the lowest energy that is looked at, so no onset is given. A clear window, in which it stays under 1 just above the plasmon, is looked for only where the plasmon lies under 5 eV.", "At 633 nm, depending on the polarisation, it reflects 56% across c and 53% along c, a contrast of 3 points.", "The absorption of a small sphere of it in water has no strong, clear peak between 0.5 and 5 eV, but rises to 43 μm² per μm³ by 5 eV. The sphere's plasmon needs ε₁ near −3.5 and a small ε₂.", "From 4.04 eV to 4.35 eV, ε₁ is negative for one polarisation and positive for another, and that is the widest of several such stretches. But to count as hyperbolic it has to be larger in size than ε₂ in both, and no such range is 0.05 eV wide. Within that stretch it comes nearest at 4.12 eV, where ε is −1.1 + 19i across c and 1.1 + 20i along c."]}, "run_times": {"this_property": ["r²SCAN single point with independent-particle optics (8 atoms, 400 k-points, 200-point k-mesh for the optics, 144 bands, k·p interpolation between the k-points): 1.9 min on 4 vCPUs (Intel Xeon)."]}}